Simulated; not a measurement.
{"material": "amorphous Si₆₅Ca₂₄Al₁₁ oxynitride with 37% N", "family": "silicate glasses and oxynitrides", "design": {"base": "Si", "second": "Al", "second_percent": 11, "third": "Ca", "third_percent": 24, "fourth": null, "fourth_percent": 0, "nitrogen": 37}, "nominal_atomic_percent": {"Al": 4.51, "Ca": 9.84, "N": 21.83, "O": 37.17, "Si": 26.65}, "method": "One cell of this glass, which learned potentials quenched from the melt and DFT then relaxed. One cell's values scatter about the glass's. Springs kept the hot anions from pairing. So fast a quench leaves more disorder than a real glass has, and the composition may really crystallise or unmix. VASP then calculated the cells in r²SCAN+rVV10 at one k-point, without spin. A learned potential proposes how the ions follow a strain or a field, and directions in which it slides are pinned. That can leave one cell's modulus a fifth too high. The moduli are Voigt's averages, an upper bound. Neighbours are counted within 1.32 times the cation's usual distance to its three nearest anions, and their means are over the cations. The mean bond length averages each kind of bond's median. The formation energy is from the elements' crystals and molecules, with no correction. The electrons' responses are plain r²SCAN's. The spectrum is of independent electrons on a finer mesh, with the empty bands raised by HSE06's shift. Tauc's line is fitted where α is 30,000 to 200,000 per cm, and no gap is given where it ends well below the cells' lowest transitions. The index is at 633 nm, from ε∞ in a finite field, with that spectrum's dispersion.", "check_against_measurements": {"summary": "Against measurements on dense films and bulk glasses of oxides and oxynitrides, this method's mean error, and its root-mean-square error in a change, were: density 1% low and 5% (45 cases); Young's modulus 18% low and 21% (29 cases); index 1% high and 3% (34 cases); dielectric constant κ 3% low and 37% (76 cases); Tauc gap 13% low and 23% (31 cases, and 1 with no value). Over amorphous materials of all sorts, they were 1% high and 2% for 50 bond lengths, and 1% high and 13% for 53 coordination numbers. No formation energy or thermal conductivity was compared.", "properties": {"density": {"bar": "met", "least_change_taken_as_resolved": "12%"}, "Young's modulus": {"bar": "missed, with an error in a change of 21% (23% among films), against a bar of 11% and 64% for predicting no change", "least_change_taken_as_resolved": "26%"}, "refractive index": {"bar": "missed, with an error in a change of 4.1% among films, against a bar of 3.5% and 19% for predicting no change", "least_change_taken_as_resolved": "7%"}, "dielectric constant κ": {"bar": "missed, with an error in a change of 37% (45% among films), against a bar of 15% and 90% for predicting no change", "least_change_taken_as_resolved": "57%"}, "Tauc gap": {"bar": "missed, with an error in a change of 23%, against a bar of 9% and 39% for predicting no change", "least_change_taken_as_resolved": "26%"}, "mean bond length": {"bar": "missed, with an error in a change of 2.7% among films, against a bar of 2% and 22% for predicting no change", "least_change_taken_as_resolved": "4%"}, "mean coordination number": {"bar": "missed, with an error in a change of 13% (15% among films), against a bar of 10% and 69% for predicting no change", "least_change_taken_as_resolved": "17%"}}}, "atoms_in_the_cell": {"Al": 4, "Ca": 10, "N": 22, "O": 37, "Si": 27}, "density_g_per_cm3": 2.858, "youngs_modulus_gpa": 131.861, "mean_coordination": 4.634, "mean_bond_length_angstrom": 1.975, "formation_energy_ev_per_atom": -2.377, "static_dielectric_constant": 8.41, "refractive_index": 1.762, "tauc_gap_ev": 5.674, "bulk_modulus_gpa": 88.515, "shear_modulus_gpa": 52.672, "electronic_dielectric_constant": 3.042, "hse06_gap_between_levels_at_gamma_ev": 4.802, "failures": [], "structure_from_the_learned_potential": {"cubic_cell_side_angstrom": 10.819, "positions_angstrom": {"Al": [[9.368, 8.917, 3.957], [7.861, 5.849, 0.657], [7.838, 6.476, 3.647], [4.944, 8.31, 10.667]], "Ca": [[9.561, 1.017, 9.472], [1.619, 6.266, 4.792], [6.093, 3.272, 10.428], [4.169, 0.269, 2.27], [10.472, 4.184, 1.772], [2.702, 8.276, 7.341], [0.17, 3.076, 7.001], [7.297, 3.885, 6.762], [1.5, 8.997, 0.142], [3.972, 2.504, 7.014]], "N": [[4.418, 5.202, 3.182], [0.873, 6.454, 1.232], [0.175, 7.984, 3.584], [5.53, 10.467, 8.557], [6.088, 9.349, 0.903], [4.951, 7.788, 8.84], [3.934, 0.155, 4.67], [8.051, 0.598, 7.508], [9.01, 6.225, 2.195], [2.859, 8.317, 4.765], [2.28, 5.94, 9.665], [7.385, 8.259, 7.613], [7.498, 1.729, 4.934], [1.667, 4.355, 3.402], [9.936, 1.352, 5.22], [6.674, 0.829, 2.17], [6.492, 5.65, 7.879], [4.279, 6.853, 0.804], [1.138, 10.43, 4.575], [10.758, 4.567, 10.227], [1.034, 6.227, 7.168], [9.122, 5.903, 8.278]], "O": [[0.113, 7.318, 9.534], [0.6, 1.883, 3.057], [5.363, 9.199, 3.609], [8.534, 7.471, 5.014], [2.266, 9.511, 2.27], [2.242, 3.794, 7.688], [3.699, 9.589, 10.479], [7.968, 8.882, 2.954], [0.558, 1.271, 8.245], [10.005, 8.174, 7.109], [3.084, 0.995, 9.175], [4.669, 5.038, 9.639], [8.179, 4.367, 10.517], [8.713, 9.808, 5.488], [2.064, 2.091, 5.207], [4.978, 8.907, 6.323], [7.504, 7.001, 10.184], [9.377, 3.964, 5.436], [9.164, 3.17, 8.405], [6.323, 7.143, 2.659], [6.339, 5.11, 1.23], [3.236, 2.551, 2.794], [5.048, 3.824, 5.621], [6.912, 5.235, 4.442], [5.948, 2.367, 8.174], [5.032, 0.96, 0.126], [3.675, 5.983, 7.379], [8.655, 2.789, 2.998], [1.558, 9.609, 8.756], [2.569, 0.204, 6.899], [5.971, 3.124, 3.213], [0.142, 0.137, 0.422], [10.119, 8.61, 1.173], [3.226, 4.353, 0.907], [9.862, 10.541, 2.951], [8.452, 10.526, 0.567], [7.232, 1.127, 10.034]], "Si": [[1.858, 2.714, 3.702], [1.681, 9.005, 3.677], [9.844, 10.203, 1.25], [7.096, 1.971, 3.231], [10.805, 0.641, 3.949], [3.16, 4.24, 2.53], [10.466, 7.236, 2.046], [3.544, 5.605, 10.71], [6.456, 8.833, 2.468], [9.345, 4.472, 9.341], [0.725, 6.031, 10.437], [4.309, 0.096, 9.773], [6.818, 0.16, 0.648], [1.797, 0.306, 8.361], [8.442, 0.633, 5.917], [4.28, 9.319, 4.841], [10.518, 6.876, 7.992], [8.977, 2.683, 4.616], [5.565, 4.344, 4.22], [5.256, 6.079, 1.955], [8.556, 8.377, 6.415], [6.708, 0.946, 8.438], [2.45, 0.433, 5.308], [2.241, 5.36, 8.003], [5.762, 8.899, 7.799], [7.603, 6.704, 8.567], [5.001, 6.108, 8.369]]}}, "structure_relaxed_by_dft": {"cubic_cell_side_angstrom": 10.798, "positions_angstrom": {"Al": [[9.357, 8.899, 3.952], [7.836, 5.812, 0.653], [7.838, 6.425, 3.649], [4.942, 8.344, 10.631]], "Ca": [[9.558, 1.033, 9.457], [1.595, 6.257, 4.806], [5.977, 3.217, 10.513], [4.159, 0.314, 2.187], [10.47, 4.158, 1.778], [2.717, 8.252, 7.287], [0.178, 3.06, 6.979], [7.277, 3.873, 6.785], [1.571, 8.894, 0.127], [3.96, 2.487, 7.04]], "N": [[4.412, 5.215, 3.206], [0.887, 6.404, 1.241], [0.176, 7.953, 3.589], [5.462, 10.478, 8.557], [6.152, 9.349, 0.866], [4.903, 7.801, 8.814], [3.942, 0.167, 4.624], [8.013, 0.589, 7.516], [8.999, 6.205, 2.183], [2.864, 8.3, 4.747], [2.267, 5.931, 9.656], [7.354, 8.265, 7.617], [7.47, 1.732, 4.93], [1.665, 4.365, 3.416], [9.904, 1.346, 5.229], [6.684, 0.842, 2.128], [6.465, 5.666, 7.838], [4.282, 6.881, 0.811], [1.143, 10.412, 4.539], [10.717, 4.527, 10.205], [1.028, 6.219, 7.165], [9.09, 5.873, 8.251]], "O": [[0.082, 7.273, 9.536], [0.576, 1.917, 3.072], [5.348, 9.185, 3.555], [8.496, 7.461, 4.998], [2.269, 9.457, 2.246], [2.23, 3.782, 7.681], [3.712, 9.642, 10.515], [7.973, 8.913, 2.935], [0.48, 1.164, 8.116], [9.972, 8.148, 7.089], [2.979, 0.983, 9.064], [4.662, 5.057, 9.623], [8.124, 4.334, 10.479], [8.691, 9.792, 5.478], [2.057, 2.081, 5.221], [4.996, 8.917, 6.284], [7.485, 6.981, 10.172], [9.391, 3.972, 5.404], [9.143, 3.143, 8.369], [6.345, 7.129, 2.652], [6.314, 5.093, 1.248], [3.23, 2.558, 2.804], [5.032, 3.796, 5.631], [6.909, 5.194, 4.44], [5.947, 2.383, 8.208], [4.774, 1.212, 0.08], [3.656, 5.976, 7.357], [8.629, 2.789, 2.984], [1.549, 9.506, 8.733], [2.538, 0.072, 6.843], [5.931, 3.106, 3.204], [0.289, 0.136, 0.406], [10.172, 8.585, 1.168], [3.249, 4.374, 0.924], [9.89, 10.523, 2.933], [8.601, 10.537, 0.558], [7.167, 1.047, 10.068]], "Si": [[1.853, 2.726, 3.717], [1.681, 8.974, 3.66], [9.985, 10.184, 1.256], [7.074, 1.972, 3.225], [10.788, 0.657, 3.964], [3.157, 4.252, 2.544], [10.464, 7.2, 2.051], [3.542, 5.626, 10.697], [6.467, 8.815, 2.454], [9.304, 4.442, 9.318], [0.71, 5.985, 10.426], [4.23, 0.195, 9.766], [6.998, 0.088, 0.692], [1.737, 0.221, 8.282], [8.408, 0.632, 5.922], [4.281, 9.312, 4.805], [10.483, 6.855, 7.981], [8.96, 2.681, 4.606], [5.544, 4.327, 4.227], [5.243, 6.081, 1.964], [8.517, 8.364, 6.41], [6.668, 0.938, 8.447], [2.46, 0.416, 5.273], [2.232, 5.35, 7.998], [5.726, 8.916, 7.786], [7.581, 6.692, 8.55], [4.983, 6.115, 8.344]]}}, "run_times": ["melt and quench on the learned potential PET-MAD-S 1.6 (with VASP's single points, to correct its pressure), 6 runs (97 to 105 atoms): 6,339 to 7,183 s each on 4 vCPUs (AMD EPYC).", "r²SCAN+rVV10 relaxation in VASP, 6 runs (97 to 105 atoms): 222 to 862 s each on 16 vCPUs (AMD EPYC).", "r²SCAN response to a field in VASP, 4 runs (97 to 100 atoms): 1,238 to 1,525 s each on 16 vCPUs (AMD EPYC).", "r²SCAN+rVV10 force constants in VASP, 4 runs (97 to 100 atoms): 597 to 693 s each on 16 vCPUs (AMD EPYC).", "r²SCAN+rVV10 elastic constants in VASP, 6 runs (97 to 105 atoms): 433 to 1,374 s each on 16 vCPUs (AMD EPYC, Intel Xeon).", "HSE06 levels in VASP, 4 runs (97 to 100 atoms): 111 to 212 s each on 16 vCPUs (AMD EPYC).", "r²SCAN optical spectrum in VASP, 4 runs (97 to 100 atoms): 515 to 1,056 s each on 16 vCPUs (AMD EPYC, Intel Xeon)."]}